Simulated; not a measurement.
{"formula": "Hf4GaC3", "space_group": "P6_3/mmc", "property": "orbital make-up of the electronic states", "method": {"name": "r²SCAN, with Löwdin's projections of the states", "program": "our DFT code", "known_error": "In our tests on 61 crystals, our DFT code and VASP agreed within 0.05 eV on a centre and 1 point on a share nine times in ten, but another choice of orbitals often changes a share by 10 to 60% of itself, and typically moves a centre by 0.1 eV, or by 0.3 for an early metal's d and 0.7 for a metal's p."}, "notes": ["Our DFT code projects the states on free atoms' orbitals, made orthogonal by Löwdin's method, and our own script averages over energy, so counts and shares are approximate.", "A shell's centre is the mean energy of the middle 80% of its filled states, over all its element's atoms, and its marks are the means around their 10% and 90% points. Its count includes its share of the bonds, so a formally empty shell has one too.", "Energies are from the Fermi level, and states are counted down to −17 eV. A shell may have gaps between its marks, so its centre is a mean and needn't be a level. Weight in a distant band can pull a mark far out, and the centre too.", "Densities of states are of both spins, and are converged to about 5%, except beside narrow peaks and in dips. Those at the Fermi level are averaged over about 0.1 eV, so beside a steep edge they take in its tail.", "The rest of the states lies in shells that aren't named, such as most elements' outer s, or in no orbital, as between the atoms. Most metals' empty p shells aren't projected on, so their neighbours' counts and shares take in part of that weight.", "These states are calculated without spin–orbit coupling, which would split Hf 5d."], "values": {"filled_shells": {"Hf 5d": {"electrons_per_atom": 2.8, "centre_eV": null, "lower_mark_eV": null, "upper_mark_eV": -0.9}, "Ga 4s": {"electrons_per_atom": 1.2, "centre_eV": -5.93, "lower_mark_eV": -8.1, "upper_mark_eV": -2.8}, "Ga 4p": {"electrons_per_atom": 2.2, "centre_eV": -2.16, "lower_mark_eV": -6.4, "upper_mark_eV": -0.7}, "C 2p": {"electrons_per_atom": 3.3, "centre_eV": -3.3, "lower_mark_eV": -5.2, "upper_mark_eV": -1.9}}, "states_at_the_fermi_level_per_eV_per_atom": 0.15, "mean_states_per_eV_per_atom_in_ranges_from_the_fermi_level": {"−1.5 to 0 eV": 0.35, "−0.3 to 0 eV": 0.17, "0 to 0.3 eV": 0.16, "0 to 1.5 eV": 0.25}, "shares_at_the_fermi_level_percent": {"Hf 5d": 74, "Ga 4p": 13, "C 2p": 8, "Ga 4s": 2, "the rest": 3}, "states_at_the_fermi_level_per_eV_per_atom_of_its_element": {"Hf 5d": 0.22, "Ga 4s": 0.02, "Ga 4p": 0.15, "C 2p": 0.031}}, "structure": {"cell": {"a": 3.295, "c": 24.458}, "sites": [["Hf", "4e", 0, 0, 0.1591], ["Hf", "4f", "1/3", "2/3", 0.0529], ["Ga", "2c", "1/3", "2/3", 0.25], ["C", "2a", 0, 0, 0], ["C", "4f", "1/3", "2/3", 0.6117]], "relaxed_in": "r²SCAN", "starting_structure": "a calculated one from the Open Quantum Materials Database"}, "ground_state": {"method": "r²SCAN", "program": "our DFT code", "energy_above_hull_meV_per_atom": 0, "magnetic_order": "none"}, "notes_on_the_results": {"notes": ["Part of Hf 5d lies far down, among the s bands, which pull its lower mark down to −9.4 eV, and can pull its centre too, which comes out at −3.50 eV, so neither is given as a value.", "Within 1.5 eV of the Fermi level the density of states, per eV and atom and averaged over about 0.1 eV, is highest (0.69) at −1.30 eV. It stays above half of that from −1.53 to −0.93 eV, which reaches beyond those 1.5 eV. Within 1.5 eV of the Fermi level it is lowest (0.15) at the Fermi level."]}, "run_times": {"this_property": ["Our DFT code, r²SCAN single point with density of states (16 atoms, 432 k-points, 1,587-point k-mesh for the density of states): 33 s on 16 vCPUs (AMD EPYC)."]}}